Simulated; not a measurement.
{"formula": "Ba2SrO3", "space_group": "Immm", "property": "Seebeck coefficient against doping and temperature", "of": {"carriers": "electrons"}, "method": {"name": "Boltzmann equation at a constant relaxation time, on r²SCAN's bands with spin–orbit coupling", "program": "The DFT code and BoltzTraP2 26.3.1"}, "notes": ["BoltzTraP2 interpolated the bands from 269 k-points that symmetry leaves distinct, and misses further points near the edges by about 1 meV.", "Each mass is that of one parabolic band with as many electrons and the same conductivity or Seebeck coefficient.", "The values without an axis are for grains of all orientations side by side.", "While one sign of carrier conducts, the coefficient depends on how the relaxation time changes with energy, and not on its length. The second set of values has scattering in proportion to the density of states, which in doped crystals missed measurements by more, nearly always falling short, and sometimes had the wrong sign.", "The highest power factor is sought among the dopings of 10¹⁷ to 10²¹ per cm³ that give the coefficient the carriers' own sign, and leave the Fermi level within 0.5 eV of the gap.", "Doping only moves the Fermi level in the static crystal's bands, which is crude at 10²¹ per cm³. Phonon drag and polarons are left out, and whether the crystal can be so doped or so heated isn't calculated.", "The remaining notes are on the crystal's structure and ground state.", "The gap in r²SCAN is typically 20 to 30% too narrow, by our tests."], "caution": "Some of these results are doubtful; see the notes after them.", "values": {"net_doping_per_cm3": [1e+18, 1e+19, 1e+20, 1e+21], "seebeck_coefficient_microvolt_per_K": {"300 K": [-462, -274, -131, -35], "600 K": [-589, -392, -210, -68], "900 K": [-651, -453, -262, -99]}, "seebeck_coefficient_with_scattering_by_density_of_states_microvolt_per_K": {"300 K": [-372, -184, -66, -23], "600 K": [-493, -299, -138, -47], "900 K": [-569, -373, -194, -69]}, "seebeck_coefficient_by_axis_microvolt_per_K": {"a": {"300 K": [-453, -264, -123, -37], "600 K": [-579, -383, -204, -71], "900 K": [-645, -448, -258, -101]}, "b": {"300 K": [-504, -317, -157, -40], "600 K": [-624, -426, -234, -75], "900 K": [-675, -477, -281, -106]}, "c": {"300 K": [-454, -265, -123, -27], "600 K": [-576, -380, -200, -58], "900 K": [-637, -440, -249, -88]}}, "conductivity_over_relaxation_time_1e18_per_ohm_m_s": {"300 K": [0.054, 0.54, 5.4, 50], "600 K": [0.053, 0.53, 5.3, 49], "900 K": [0.052, 0.52, 5.1, 48]}, "conductivity_over_relaxation_time_by_axis_1e18_per_ohm_m_s": {"a": {"300 K": [0.072, 0.72, 6.5, 56], "600 K": [0.065, 0.65, 6.2, 56], "900 K": [0.061, 0.61, 6.0, 56]}, "b": {"300 K": [0.028, 0.29, 3.8, 48], "600 K": [0.038, 0.38, 4.2, 48], "900 K": [0.042, 0.42, 4.4, 47]}, "c": {"300 K": [0.063, 0.62, 5.7, 45], "600 K": [0.057, 0.56, 5.4, 43], "900 K": [0.052, 0.52, 5.1, 42]}}, "fermi_level_above_the_conduction_band_bottom_eV": {"300 K": [-0.06, 0.0, 0.09, 0.33], "600 K": [-0.2, -0.08, 0.06, 0.33], "900 K": [-0.36, -0.18, 0.01, 0.31]}, "conductivity_mass_in_electron_masses": {"300 K": [0.52, 0.52, 0.53, 0.57], "600 K": [0.53, 0.53, 0.54, 0.58], "900 K": [0.54, 0.54, 0.55, 0.58]}, "seebeck_mass_in_electron_masses": {"300 K": [0.78, 0.82, 1.1, 1.2], "600 K": [1.0, 1.1, 1.1, 1.2], "900 K": [1.1, 1.1, 1.2, 1.2]}, "highest_power_factor_over_relaxation_time_1e10_W_per_m_K2_s": {"300 K": 9.8, "600 K": 28, "900 K": 50}, "doping_at_that_power_factor_per_cm3": {"300 K": 2e+20, "600 K": 3e+20, "900 K": 5e+20}, "seebeck_coefficient_at_that_power_factor_microvolt_per_K": {"300 K": -102, "600 K": -127, "900 K": -139}, "gap_of_these_bands_eV": 2.56}, "structure": {"cell": {"a": 3.813, "b": 5.417, "c": 11.556}, "sites": [["Ba", "4i", 0, 0, 0.3346], ["Sr", "2a", 0, 0, 0], ["O", "2d", 0.5, 0, 0.5], ["O", "4j", 0.5, 0, 0.154]], "relaxed_in": "r²SCAN", "starting_structure": "a calculated one from the Alexandria database"}, "ground_state": {"method": "r²SCAN", "program": "dft", "energy_above_hull_meV_per_atom": 21, "magnetic_order": "none"}, "notes_on_the_results": {"notes": ["The bands have a gap of 2.56 eV, against a gap of 2.58 eV without spin–orbit coupling.", "Within 0.3 eV of their bottom, the conduction bands have minima at the zone-boundary point k = (0, 0, 1) (one valley) and at the zone-boundary point k = (0.5, 0, 0.5) (2 valleys, 0.07 eV higher). Here k is in the reciprocal axes of the conventional cell. Valleys with a barrier of under 15 meV between them count as one."], "on_the_method": {"known_error": "In our only tests with gaps over 1 eV in r²SCAN, on three oxides and TiCoSb, whose gaps reach 2.2 eV, it fell short of all 14 measured coefficients, typically by a third."}}, "run_times": {"this_property": ["r²SCAN+SOC single point with band energies, 3 runs (6 atoms, 72 k-points): from 10 s (bands at 93 k-points) to 13 s (bands at 147 k-points) on 16 vCPUs (AMD EPYC), summing to 34 s.", "BoltzTraP2, band interpolation and Boltzmann transport (6 atoms, 9 bands, 269 irreducible k-points): 6 s on 4 vCPUs (AMD EPYC).", "BoltzTraP2, band interpolation and search for valleys (6 atoms, 9 bands, 269 irreducible k-points): 3 s on 4 vCPUs (AMD EPYC).", "Together these used 9.7 vCPU-minutes."]}}